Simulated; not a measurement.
{"formula": "LaMg4Ag2", "space_group": "P4_2/mnm", "property": "electric field gradients and quadrupole couplings", "method": {"name": "r²SCAN", "program": "dft", "known_error": "In our tests on 74 crystals, 83 quadrupole couplings of various elements lay typically 10% from the measured ones, and within 25% four times in five, though small ones can be far off."}, "notes": ["The gradients are for atoms at rest. Vzz is the tensor's principal value of largest size. A coupling is the size of eQVzz/h, for the isotope's tabulated quadrupole moment Q (Stone, IAEA, INDC(NDS)-0833, 2021)."], "caution": "Some of these results are doubtful; see the notes after them.", "values": {"sites": {"La": {"Vzz_1e21_V_per_m2": 3.43, "asymmetry": 0.89, "Vzz_axis": "at right angles to c (towards a neighbouring Ag)", "isotope": "139La", "quadrupole_coupling_size_MHz": 17.1, "highest_NQR_line_MHz": 3.34}, "Mg": {"Vzz_1e21_V_per_m2": 0.79, "asymmetry": 0.11, "isotope": "25Mg", "quadrupole_coupling_size_MHz": 3.79, "highest_NQR_line_MHz": 1.14}, "Ag": {"Vzz_1e21_V_per_m2": 5.74, "asymmetry": 0.63}}}, "structure": {"cell": {"a": 8.296, "c": 4.678}, "sites": [["La", "2a", 0, 0, 0], ["Mg", "8i", 0.1594, 0.589, 0], ["Ag", "4f", 0.2783, 0.2783, 0]], "relaxed_in": "r²SCAN", "starting_structure": "a calculated one from the Alexandria database"}, "ground_state": {"method": "r²SCAN", "program": "dft", "energy_above_hull_meV_per_atom": 0, "magnetic_order": "none"}, "notes_on_the_results": {"notes": ["At Mg and Ag, a coarser mesh of k-points may change the gradient by up to a quarter, or by 0.04 × 10²¹ V/m² where it is small.", "Where the asymmetry is near 1, Vzz's sign and axis say little."]}, "run_times": {"this_property": ["r²SCAN single point with electric field gradients (14 atoms, 576 k-points): 12 s on 16 vCPUs (AMD EPYC).", "r²SCAN single point with electric field gradients (14 atoms, 252 k-points): 28 s on 4 vCPUs (AMD EPYC).", "Together these used 5.1 vCPU-minutes."]}}